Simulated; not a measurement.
{"formula": "PrMoO4Br", "space_group": "P-1", "property": "surface energy and band edges", "of": {"face": "(0 0 1)", "termination": "Br, with O at 0.20 Å beneath it as cut"}, "method": {"name": "r²SCAN on a slab, with HSE06 for the band edges that are marked so", "program": "our DFT code", "known_error": "In our tests on ten faces, ionisation energies were on average 0.4 eV off in HSE06 and 0.8 in r²SCAN, and up to 1.1 and 1.7 too low (MgO), and seven faces' affinities 0.3 and 0.4 eV off on average, and up to 0.9 and 1.2; the surface energy is untested."}, "notes": ["The cut breaks 3.8 Mo–O (1.75 Å) and 3.8 Pr–Br (3.01 Å) bonds per nm², for the two new faces together.", "The band edges leave out the 4f levels of Pr, which may really lie in the gap and set the ionisation energy or the affinity.", "The slab is bare and stoichiometric. A learned potential (PET-OMat) chose its cut and starting positions, from which r²SCAN relaxed it, with its middle held. A reconstruction may have been missed.", "The remaining notes are on the crystal's structure and ground state.", "The crystal lies 9 meV per atom above another structure of this formula, one built by analogy with a form of LaMoO₄Br, in space group Pc.", "A real form can lie above another if it is made at high pressure or temperature. DFT can also misrank two forms, as r²SCAN puts rutile above anatase, and hcp Co above bcc.", "Pr is calculated as trivalent, with its 4f electrons held in the core, so their moment and levels are left out. Its PAW file is pslibrary's, regenerated with an added f projector that was set by agreement with VASP.", "Pr's filled 4f level can really lie above the anions' bands, and narrow the gap greatly.", "The gap in r²SCAN is usually too narrow, unless a real 4f level lies inside it."], "caution": "Some of these results are doubtful; see the notes after them.", "structure": {"cell": {"a": 7.013, "b": 7.493, "c": 11.352, "alpha": 106.46, "beta": 106.72, "gamma": 92.34}, "sites": [["Pr", "2i", 0.1039, 0.3581, 0.2318], ["Pr", "2i", 0.1443, 0.1261, 0.7309], ["Mo", "2i", 0.2334, 0.82, 0.1341], ["Mo", "2i", 0.2742, 0.59, 0.6313], ["O", "2i", 0.1079, 0.0199, 0.1784], ["O", "2i", 0.1246, 0.6645, 0.1991], ["O", "2i", 0.1641, 0.7924, 0.6962], ["O", "2i", 0.1764, 0.7336, 0.9663], ["O", "2i", 0.1825, 0.5104, 0.4622], ["O", "2i", 0.1888, 0.4313, 0.7019], ["O", "2i", 0.4647, 0.3684, 0.3218], ["O", "2i", 0.4932, 0.8699, 0.2065], ["Br", "2i", 0.2451, 0.0373, 0.4818], ["Br", "2i", 0.3068, 0.2899, 0.0197]], "relaxed_in": "r²SCAN", "starting_structure": "a calculated one from the Materials Project", "slab": {"atoms": 84, "thickness_A": 31.0, "surface_cell": {"a": 7.01, "b": 7.49, "gamma": 92.3}}}, "values": {"surface_energy_J_per_m2": 0.46, "ionisation_energy_eV": 7.66, "electron_affinity_eV": 5.24, "ionisation_energy_hse06_eV": 8.12, "electron_affinity_hse06_eV": 4.96, "gap_at_face_eV": 2.42, "tensile_surface_stress_averaged_over_directions_N_per_m": 1.2, "outer_atoms_move_out_from_slab_middle_A": {"Br": -0.23}}, "ground_state": {"method": "r²SCAN", "program": "our DFT code", "energy_above_hull_meV_per_atom": 9, "magnetic_order_without_4f_moments": "none"}, "notes_on_the_results": {"notes": ["Relaxing forms new Mo–O bonds of 1.68 Å in place of severed ones.", "It moves O atoms by up to 3.0 Å, so the values are of a face that has rearranged, and may no longer end as it was cut.", "Another cut of this face gives 0.48 J/m²."]}, "run_times": {"this_property": ["The learned potential PET-OMat, first guess at the structure, which DFT may not use (28 atoms): 11 s on 4 vCPUs (AMD EPYC).", "The learned potential PET-OMat, screening and relaxations of candidate slabs, 4 runs: from 4.5 min (at most 128 atoms, 1 face) to 18 min (at most 128 atoms, 15 faces) on 16 vCPUs (AMD EPYC), summing to 35 min.", "Our DFT code, r²SCAN relaxation in a fixed cell, 8 runs (cell with vacuum): from 39 s (56 atoms, 6 k-points, 8 steps) to 1.9 min (84 atoms, 6 k-points, 10 steps) on 16 vCPUs, summing to 9.6 min.", "Our DFT code, r²SCAN single point, 15 runs: from 8 s (28 atoms, 3×3×3 k-mesh) to 78 s (84 atoms, 6 k-points, cell with vacuum) on 16 vCPUs, summing to 6.0 min.", "Our DFT code, r²SCAN single point with band energies, 6 runs: from 10 s (28 atoms, 24 k-points, bands at 1 k-point) to 2.3 min (84 atoms, 6 k-points, bands at 17 k-points, cell with vacuum) on 16 vCPUs, summing to 6.4 min.", "Our DFT code, HSE06 single point with band energies (28 atoms, 24 k-points, bands at 3 k-points): 3.8 min on 32 vCPUs (Intel Xeon).", "Our DFT code, HSE06 single point, 4 runs (56 atoms, 4 k-points, cell with vacuum): 57 to 86 min each on 16 vCPUs (AMD EPYC), summing to 4.7 h.", "Together these used 93 vCPU-hours.", "These runs were for 4 cuts of its faces together."]}}